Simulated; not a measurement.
{"material": "amorphous Ga₂O₃", "defect": "As in place of Ga", "method": "These results are calculated by density functional theory, in the hybrid HSE06 unless a key names another functional. The film is modelled by 6 periodic cells, with no surface, which were chosen from 8 for a low energy and a wide gap. First the learned potential PET-MAD-S 1.6 quenched them from the melt at about 50 K/ps, with springs to keep hot anions from pairing. r²SCAN then aged each by keeping whichever of over 100 local disturbances lowered it, and r²SCAN+rVV10 relaxed it to zero stress. Plain r²SCAN then relaxed its atoms once more. Each site is a random Ga atom of a cell. The film only relaxes about the defect, and isn't melted or annealed with it, so an impurity that was there during growth may be bonded otherwise. Our plane-wave PAW DFT code relaxed each charge at fixed volume and spin, first in r²SCAN (500 eV) from distorted starts and from the neighbouring charges' structures, and then in HSE06 (450 eV) from the best of those, at the k-point (¼, ¼, ¼), with Γ too for the band edges. Spin–orbit coupling and zero-point motion are left out. Charged cells have Kumagai and Oba's correction, and vertical levels that of Gake et al., both in our own code, with the film's dielectric constants from perturbation theory in r²SCAN, at Γ in one to three of its cells.", "known_error": "In our tests, mostly on vacancies, H and main-group guests in oxides and nitrides, a site's thermodynamic level in HSE06 moved by 0.05 eV in VASP at the same structures (root mean square), by 0.2 in a cell four times as large, and by 0.2 with 60% more starts, which moved a mean of six sites by 0.1. Most hardly moved, and a few by 1 eV or more. Those starts moved HSE06's vertical levels by 0.4 eV, and formation energies in both HSE06 and r²SCAN by 0.2, apart from two sites in Si₃N₄. Where we compared them, HSE06's gaps of such cells lay from about 1.5 eV under measured ones (SiO₂ and AlN) to about 1 over (Nb₂O₅), so whether a level near an edge is in a real film's gap isn't settled.", "check_against_measurements": "In HSE06, eleven vertical levels in amorphous oxides were 0.9 eV from measured absorption, photoemission and detrapping energies (root mean square), which misses our bar of 0.6, though an absorption also has the attraction that these leave out. The error in a change was 1.2 eV, against 2.1 for predicting none. HSE06's thermodynamic levels in two silicate glasses failed against redox potentials in melts: under 80% of pairs were in order, and changes were worse than predicting none. A melt compensates each charge and these cells don't, and the errors follow the defect's charge, by about 1 eV for each unit.", "definitions": "A level is the Fermi level at which two relaxed charges are equal in energy, whatever barrier lies between them. A vertical level keeps the atoms of its first charge, and has no attraction between electron and hole. Each method's edges are its own highest filled and lowest empty levels of the same cell with nothing added. They can be tail states, and they and the film's own traps can lie on the miscoordinated atoms that a fast quench leaves. U is the level at which a charge gains an electron less that at which it loses one. It is given only at sites where every carrier is on or beside the defect, and the spin on the As changes in both steps with no bond between anions made or broken, so its mean needn't be the difference of the mean levels. A carrier counts as spread if under about half of it lies in a sphere of 15 atoms' volume. So small a cell can't hold a shallow, hydrogen-like state. A state with no unpaired electron is spin-restricted. Each method has its own state of each charge, which is the lowest that it found, except that one with a spread carrier has to be 0.7 eV lower to count, and one with a carrier trapped elsewhere 0.5 eV. Charges that weren't tried can be lower, as the film itself can trap further carriers. A bond is any contact within 0.45 Å of the covalent radii's sum that no third atom bridges at over 80°. Formation energies have the Fermi level at the method's own valence edge, and exchange atoms with black As and α-Ga. They leave out what the glass itself gained, where undoing the defect shows a gain. If the As held all the change, its formal valence would be the charge plus 3.", "charges_tried": ["+2", "+1", "0", "−1"], "sites": 6, "levels": [{"charges": "+2/+1", "above_valence_edge_in_hse06_ev": {"mean": 2.99, "standard_deviation": 0.25, "sites": 6}, "below_conduction_edge_in_hse06_ev": {"mean": 0.76, "standard_deviation": 0.28, "sites": 6}, "above_valence_edge_by_site_in_hse06_ev": [2.84, 2.76, 2.91, 3.27, 3.34, 2.84], "above_valence_edge_in_r2scan_ev": {"mean": 1.96, "standard_deviation": 0.22, "sites": 6}}, {"charges": "+1/0", "above_valence_edge_in_hse06_ev": {"mean": 1.88, "standard_deviation": 0.2, "sites": 6}, "below_conduction_edge_in_hse06_ev": {"mean": 1.86, "standard_deviation": 0.18, "sites": 6}, "above_valence_edge_by_site_in_hse06_ev": [2.0, 2.09, 1.79, 1.59, 2.06, 1.77], "above_valence_edge_in_r2scan_ev": {"mean": 1.04, "standard_deviation": 0.14, "sites": 6}}, {"charges": "0/−1", "above_valence_edge_in_hse06_ev": {"mean": 4.66, "standard_deviation": 0.44, "sites": 6}, "below_conduction_edge_in_hse06_ev": {"mean": -0.91, "standard_deviation": 0.42, "sites": 6}, "above_valence_edge_by_site_in_hse06_ev": [4.86, 4.23, 5.08, 5.11, 4.6, 4.07], "above_valence_edge_where_all_carriers_are_on_or_beside_the_defect_in_hse06_ev": {"mean": 4.78, "standard_deviation": 0.37, "sites": 5}, "above_valence_edge_in_r2scan_ev": {"mean": 3.73, "standard_deviation": 0.45, "sites": 6}, "notes_on_hse06": ["At all 6 sites it lies above the conduction edge, so charge −1 is at best metastable.", "At 1 of the 6 sites a carrier lies mainly on the film's atoms beyond the defect's first neighbours at charge −1, in a trap that the film has anyway or that the defect made."]}, {"charges": "+2/0", "above_valence_edge_in_hse06_ev": {"mean": 2.44, "standard_deviation": 0.14, "sites": 6}, "below_conduction_edge_in_hse06_ev": {"mean": 1.31, "standard_deviation": 0.15, "sites": 6}, "above_valence_edge_by_site_in_hse06_ev": [2.42, 2.42, 2.35, 2.43, 2.7, 2.31], "above_valence_edge_in_r2scan_ev": {"mean": 1.5, "standard_deviation": 0.12, "sites": 6}}], "vertical_levels": [{"from_charge": "+1", "to_charge": "+2", "above_valence_edge_in_hse06_ev": {"mean": 0.67, "standard_deviation": 0.32, "sites": 6}, "below_conduction_edge_in_hse06_ev": {"mean": 3.07, "standard_deviation": 0.33, "sites": 6}, "above_valence_edge_by_site_in_hse06_ev": [0.75, 0.81, 0.33, 0.25, 0.82, 1.09]}, {"from_charge": "+1", "to_charge": "0", "above_valence_edge_in_hse06_ev": {"mean": 3.48, "standard_deviation": 0.22, "sites": 6}, "below_conduction_edge_in_hse06_ev": {"mean": 0.27, "standard_deviation": 0.23, "sites": 6}, "above_valence_edge_by_site_in_hse06_ev": [3.49, 3.57, 3.25, 3.2, 3.74, 3.66]}, {"from_charge": "0", "to_charge": "+1", "above_valence_edge_in_hse06_ev": {"mean": 0.28, "standard_deviation": 0.2, "sites": 5}, "below_conduction_edge_in_hse06_ev": {"mean": 3.47, "standard_deviation": 0.16, "sites": 5}, "above_valence_edge_by_site_in_hse06_ev": [0.52, null, 0.42, 0.3, 0.03, 0.15], "notes_on_hse06": ["At 1 of the 6 sites there is no value, as a carrier lay away from the defect, the orbital nearest the gap wasn't the defect's, the changed state wasn't found on it, or a calculation failed. The mean leaves such sites out."]}, {"from_charge": "−1", "to_charge": "0", "above_valence_edge_in_hse06_ev": {"mean": 2.65, "standard_deviation": 0.34, "sites": 5}, "below_conduction_edge_in_hse06_ev": {"mean": 1.11, "standard_deviation": 0.32, "sites": 5}, "above_valence_edge_by_site_in_hse06_ev": [2.7, 2.55, 3.19, 2.56, 2.25, null], "notes_on_hse06": ["At 1 of the 6 sites there is no value, as a carrier lay away from the defect, the orbital nearest the gap wasn't the defect's, the changed state wasn't found on it, or a calculation failed. The mean leaves such sites out."]}], "u_by_charge_in_hse06_ev": {"+1": {"mean": -1.11, "standard_deviation": 0.35, "sites": 6}, "0": {"mean": 2.87, "standard_deviation": 0.56, "sites": 5}}, "states_in_hse06": [{"charge": "+2", "sites_where_it_is_the_lowest_of_the_charges_tried_somewhere_in_the_gap": 6, "sites_by_unpaired_electrons": {"0": 6}, "bonds_of_the_added_As": {"O": {"mean_number": 4.8, "mean_length_angstrom": 1.77}}, "formation_energy_in_r2scan_ev": {"mean": -0.2, "standard_deviation": 0.36, "sites": 6}}, {"charge": "+1", "sites_by_where_its_carriers_lie": {"on or beside the defect": 6}, "sites_where_it_is_the_lowest_of_the_charges_tried_somewhere_in_the_gap": 0, "sites_by_unpaired_electrons": {"1": 6}, "sites_by_element_with_most_spin": {"As": 6}, "spin_on_the_added_As_where_the_state_has_unpaired_electrons": {"mean": 0.32, "standard_deviation": 0.02, "sites": 6}, "bonds_of_the_added_As": {"O": {"mean_number": 4.3, "mean_length_angstrom": 1.89}}, "formation_energy_in_r2scan_ev": {"mean": 1.75, "standard_deviation": 0.29, "sites": 6}}, {"charge": "0", "sites_by_where_its_carriers_lie": {"on or beside the defect": 6}, "sites_where_it_is_the_lowest_of_the_charges_tried_somewhere_in_the_gap": 6, "sites_by_unpaired_electrons": {"0": 6}, "bonds_of_the_added_As": {"O": {"mean_number": 3.3, "mean_length_angstrom": 1.88}}, "formation_energy_in_r2scan_ev": {"mean": 2.8, "standard_deviation": 0.28, "sites": 6}}, {"charge": "−1", "sites_by_where_its_carriers_lie": {"on or beside the defect": 5, "some trapped elsewhere in the film": 1}, "sites_where_it_is_the_lowest_of_the_charges_tried_somewhere_in_the_gap": 0, "sites_by_unpaired_electrons": {"1": 6}, "sites_by_element_with_most_spin": {"As": 5, "Ga": 1}, "the_guests_spin_and_bonds_are_of": "the 5 of these sites with no carrier elsewhere", "spin_on_the_added_As_where_the_state_has_unpaired_electrons": {"mean": 0.63, "standard_deviation": 0.04, "sites": 5}, "bonds_of_the_added_As": {"O": {"mean_number": 2.4, "mean_length_angstrom": 1.91}}, "formation_energy_in_r2scan_ev": {"mean": 6.53, "standard_deviation": 0.48, "sites": 6}}], "film": {"cells": 6, "atoms_in_a_cell": {"Ga": 42, "O": 63}, "atoms_of_all_its_cells_by_number_of_bonds_in_r2scan": {"Ga": {"4": 111, "5": 120, "6": 21}, "O": {"2": 10, "3": 322, "4": 46}}, "density_in_r2scan_rvv10_g_per_cm3": 5.35, "static_dielectric_constant_in_r2scan": 11.3, "electronic_dielectric_constant_in_r2scan": 3.55, "gap_in_hse06_ev": 3.75, "gap_in_r2scan_ev": 2.55, "cells_found_to_trap_one_hole_stably_with_nothing_added_in_hse06": "6 of 6", "level_of_that_hole_above_valence_edge_in_hse06_ev": {"mean": 0.84, "standard_deviation": 0.19, "sites": 6}, "cells_found_to_trap_one_electron_stably_with_nothing_added_in_hse06": "0 of 6"}, "run_times": ["a batch of r²SCAN relaxations in our DFT code, 98 runs (105 atoms): 14 to 1,326 s each on 16 vCPUs (AMD EPYC, Intel Xeon).", "a batch of r²SCAN single points in our DFT code, 6 runs (105 atoms): 9 to 13 s each on 16 vCPUs (AMD EPYC).", "a batch of HSE06 relaxations in our DFT code, 39 runs (105 atoms): 87 to 817 s each on 16 vCPUs (AMD EPYC).", "a batch of HSE06 single points in our DFT code, 12 runs (105 atoms): 29 to 592 s each on 16 vCPUs (AMD EPYC)."]}